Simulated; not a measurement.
{"formula": "Cs6I5", "space_group": "C2/m", "property": "effective masses", "method": {"name": "r²SCAN+rVV10 without spin–orbit coupling or phonons, as the bare bands' conductivity masses, averaged over each edge's carriers at 300 K", "program": "The DFT code and BoltzTraP2 26.3.1", "known_error": "We have no test on magnets or on bands as narrow as its holes', whose masses depend strongly on the functional, and whose real carriers often hop as small polarons."}, "notes": ["A carrier's mass is the harmonic mean over directions.", "The distance to the next band is the least at one k-point, among the states within 0.1 eV of the edge.", "The moments are held in their order, which a real crystal may have lost at 300 K. Another order, even of nearly the same energy, can halve or double a heavy mass.", "The remaining notes are on the crystal's structure and ground state.", "r²SCAN+rVV10 can choose the wrong magnetic order, or give one to a crystal that really has none."], "values": {"electron_mass_mₑ": 1.8, "electron_masses_by_direction_mₑ": {"at 8° from a": 1.2, "at 8° from the normal to the ab plane": 2.3, "along b": 2.8}, "electron_density_of_states_mass_mₑ": 3.3, "effective_density_of_conduction_states_at_300_K_per_cm3": 1.5e+20, "distance_to_the_next_conduction_band_of_its_spin_eV": 0.36, "hole_mass_mₑ": 3.2, "hole_masses_by_direction_mₑ": {"at 5° from the normal to the bc plane": 2.3, "at 5° from c": 3.6, "along b": 4.4}, "hole_density_of_states_mass_mₑ": 2.8, "effective_density_of_valence_states_at_300_K_per_cm3": 1.1e+20, "distance_to_the_next_valence_band_of_its_spin_eV": "over 3"}, "structure": {"cell": {"a": 9.386, "b": 16.24, "c": 9.382, "beta": 109.55}, "sites": [["Cs", "4i", 0.2545, 0, 0.7501], ["Cs", "8j", 0.2457, 0.336, 0.7461], ["I", "2a", 0, 0, 0], ["I", "4g", 0, 0.3299, 0], ["I", "4h", 0, 0.1658, 0.5]], "relaxed_in": "r²SCAN+rVV10", "starting_structure": "a calculated one from the Alexandria database"}, "ground_state": {"method": "r²SCAN+rVV10", "program": "dft", "energy_above_hull_meV_per_atom": 55, "magnetic_order": "antiferromagnetic"}, "notes_on_the_results": {"notes": ["Holes: 2.27 mₑ at 5° from the normal to the bc plane, 3.56 at 5° from c and 4.38 along b, with a harmonic mean of 3.16. Their density-of-states mass, with all bands and valleys, is 2.76 mₑ. At the edge's own wavevector, the next band of its spin lies 3.96 eV lower. Among the states within 0.1 eV of the edge, that vertical distance falls to about 3.78 eV.", "The magnetic cell is twice as large as the crystal's primitive cell. That folds the bands, so the next band can be the same one, brought from another wavevector.", "The remaining notes are on the crystal's structure and ground state.", "Each spin is spread over several atoms or lies between them. The spin density's absolute value adds up to 0.95 μB per formula unit, and the moments within atomic spheres, without their signs, to 0.11. The state that counts as parallel spins has a net moment of 1.00 μB per formula unit."]}, "run_times": {"this_property": ["r²SCAN+rVV10 single point with band energies, 5 runs (22 atoms, 32 k-points, spin-polarised): from 51 s (bands at 17 k-points) to 5.1 min (bands at 320 k-points) on 16 vCPUs (Intel Xeon), summing to 19 min.", "BoltzTraP2, band interpolation and Boltzmann transport (22 atoms, 6 bands, 373 irreducible k-points): 2 s on 4 vCPUs (AMD EPYC).", "Together these used 5.1 vCPU-hours."]}}